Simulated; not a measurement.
{"material": "amorphous Ga₀.₆Er₀.₄O₁.₀₉N₀.₂₇ on 4H-SiC", "family": "amorphous insulators on GaN and silicon carbide", "design": {"channel": "4H-SiC", "host": "Ga", "guest": "Er", "share": 0.4, "nitrogen": 0.2}, "what": "one cell of amorphous Ga₀.₆Er₀.₄O₁.₀₉N₀.₂₇", "formula": "Er20Ga30N14O54", "method": "Quenched from the melt with the learned potential PET-MAD, which also gave the vibrations, and relaxed with its cell in r²SCAN (our DFT code). The gap with vibrations is from one snapshot, so its difference from the gap at rest is noisy. A gap is at Γ. It passes over one filled level for every 20 anions, and up to as many empty ones that are spread over fewer than ten atoms. The optical permittivity is from r²SCAN in VASP.", "check_against_measurements": {"summary": "Barriers for holes were compared with 18 photoemission values from three groups, mostly of simple oxides on GaN. A change of insulator within one group's values was 0.63 eV off, against 1.03 eV for predicting no change, but among the metal oxides alone it was hardly better than predicting no change. Barriers for electrons failed the same check (1.6 eV off, no better than no change), and oxynitrides, the interface's own dipole and the other properties are unchecked.", "properties": {"barrier for holes": {"bar": "missed, with an error in a change of 0.63 eV, where 0.5 was allowed and predicting no change gives 1.03", "least_change_taken_as_resolved": "0.65 eV"}}, "failed": {"barrier for electrons": "an error in a change of 1.63 eV, against a bar of 0.50 and 1.60 for predicting no change"}}, "known_limit": "Against 12 measured cases on GaN and SiC, ten of this method's conduction edges were within about 0.8 eV, as often high as low. MgO's was about 3 eV too low, and that of an oxide of Al and Ti 1.5 eV too high. So a change in the barrier for electrons between insulators was no better than predicting none. Where our DFT code holds a lanthanide's 4f shell in the core, it uses pslibrary's PAW files with an added f projector. That projector was set by agreement with VASP, so a repeat in VASP isn't wholly independent.", "caveats": ["The learned potential treated Er as Y. DFT has Er with its 4f shell in the core, so the edges leave out any 4f levels.", "By our own rule, a cell is partly crystallised if its cations' strongest Bragg peak is over half a perfect crystal's. Glassy ones have 0.15 to 0.4 of it, and some lie between.", "The hybrid's gaps of these glasses can miss those of real films by about 2 eV either way. Silica's is 9.9 eV against a measured 8.9 (Afanas'ev and Stesmans, 2000), and MgO's barriers on GaN are 2.3 eV for holes and 0.1 for electrons, against a measured 1.2 and 2.8 (Supardan and colleagues, 2019)."], "quench_ps": 13.8, "partly_crystallised": false, "density_g_cm3": 6.805, "optical_permittivity_zz": 3.972, "gap_ev": {"r2scan": 2.667, "hse06": 3.584, "dielectric_dependent_pbe0": 4.327, "dielectric_dependent_pbe0_with_vibrations": 4.197}, "cations": {"Er": {"anions_around": 6.35, "median_bond_angstrom": 2.285}, "Ga": {"anions_around": 4.1, "median_bond_angstrom": 1.889}}, "largest_force_left_ev_angstrom": 0.022, "structure_from_learned_potential": {"lattice_angstrom": [[11.765, 0.0, 0.0], [0.0, 11.765, 0.0], [0.0, 0.0, 11.765]], "sites_fractional": [["Ga", 0.0376, 0.8949, 0.7057], ["Er", 0.7171, 0.2656, 0.4061], ["Ga", 0.0858, 0.9221, 0.4456], ["Er", 0.4031, 0.3332, 0.2781], ["Ga", 0.7459, 0.9086, 0.9878], ["O", 0.5262, 0.6149, 0.5064], ["O", 0.9012, 0.1951, 0.1298], ["O", 0.5812, 0.6516, 0.8996], ["O", 0.4513, 0.9541, 0.9816], ["Ga", 0.3666, 0.8363, 0.0323], ["N", 0.7008, 0.0394, 0.0739], ["Ga", 0.3895, 0.3692, 0.0014], ["O", 0.6978, 0.4341, 0.5106], ["N", 0.4809, 0.2891, 0.1016], ["Ga", 0.171, 0.7209, 0.3182], ["Er", 0.6431, 0.8999, 0.2312], ["O", 0.5259, 0.7747, 0.7009], ["Er", 0.7986, 0.5603, 0.6153], ["N", 0.6996, 0.3248, 0.7614], ["Ga", 0.3701, 0.9206, 0.3519], ["O", 0.7517, 0.7352, 0.6507], ["N", 0.0417, 0.7675, 0.4107], ["N", 0.0288, 0.6636, 0.9751], ["O", 0.4612, 0.4432, 0.8795], ["O", 0.4675, 0.9561, 0.2336], ["N", 0.7987, 0.6295, 0.4316], ["Ga", 0.6149, 0.3719, 0.1367], ["O", 0.3508, 0.7563, 0.8802], ["Ga", 0.7995, 0.0067, 0.4465], ["N", 0.7419, 0.3351, 0.0415], ["O", 0.5704, 0.7382, 0.3127], ["O", 0.2983, 0.9719, 0.7719], ["Ga", 0.8591, 0.3176, 0.7939], ["O", 0.5325, 0.0656, 0.7016], ["O", 0.7007, 0.9433, 0.5546], ["O", 0.5898, 0.2377, 0.5487], ["O", 0.0918, 0.1308, 0.9878], ["O", 0.0092, 0.4891, 0.4065], ["Er", 0.1493, 0.4546, 0.2833], ["Ga", 0.0588, 0.6129, 0.495], ["O", 0.4248, 0.5346, 0.3093], ["Ga", 0.8745, 0.5202, 0.3375], ["Ga", 0.2246, 0.2847, 0.5258], ["Er", 0.4525, 0.1125, 0.5291], ["Ga", 0.6886, 0.7116, 0.8005], ["Ga", 0.6035, 0.3955, 0.6368], ["Er", 0.6893, 0.1499, 0.6841], ["Er", 0.5787, 0.7888, 0.5252], ["Ga", 0.4308, 0.6821, 0.2537], ["O", 0.2409, 0.5416, 0.8289], ["O", 0.8032, 0.5941, 0.8424], ["O", 0.2741, 0.4576, 0.0702], ["O", 0.8572, 0.1646, 0.8661], ["Er", 0.9878, 0.1452, 0.5703], ["O", 0.2052, 0.2952, 0.2084], ["N", 0.9862, 0.4085, 0.8508], ["Ga", 0.0008, 0.0946, 0.87], ["Er", 0.6204, 0.5486, 0.3662], ["O", 0.1101, 0.212, 0.4502], ["O", 0.1242, 0.9716, 0.5961], ["O", 0.2896, 0.0838, 0.1291], ["O", 0.819, 0.3843, 0.2887], ["Er", 0.6532, 0.4651, 0.8965], ["Er", 0.491, 0.9229, 0.8012], ["O", 0.8994, 0.8966, 0.0548], ["Er", 0.1989, 0.1314, 0.2963], ["Ga", 0.0023, 0.597, 0.1212], ["N", 0.4159, 0.6997, 0.0966], ["O", 0.7313, 0.0843, 0.3252], ["O", 0.282, 0.3817, 0.4173], ["O", 0.5916, 0.3626, 0.2984], ["Ga", 0.165, 0.0159, 0.0693], ["O", 0.3032, 0.6471, 0.6345], ["Ga", 0.2201, 0.0767, 0.6887], ["O", 0.8085, 0.878, 0.3254], ["Ga", 0.9488, 0.5603, 0.8835], ["Er", 0.3224, 0.3522, 0.7572], ["N", 0.1908, 0.8677, 0.0065], ["Ga", 0.1718, 0.6261, 0.7137], ["Ga", 0.774, 0.8878, 0.6868], ["O", 0.9625, 0.0203, 0.4144], ["O", 0.1832, 0.394, 0.6372], ["Ga", 0.0402, 0.4217, 0.6926], ["O", 0.1289, 0.7771, 0.7551], ["Er", 0.2444, 0.6206, 0.0022], ["Er", 0.8974, 0.0256, 0.2063], ["O", 0.1499, 0.6349, 0.1878], ["Er", 0.1352, 0.313, 0.0314], ["N", 0.7073, 0.8758, 0.834], ["Er", 0.359, 0.5374, 0.4978], ["O", 0.0787, 0.0143, 0.2011], ["O", 0.4593, 0.9281, 0.4784], ["O", 0.2839, 0.281, 0.9206], ["O", 0.9084, 0.9501, 0.6445], ["Ga", 0.7721, 0.1751, 0.0267], ["O", 0.3176, 0.7743, 0.3159], ["O", 0.6192, 0.5303, 0.1023], ["Ga", 0.0194, 0.8264, 0.9821], ["O", 0.1981, 0.5986, 0.417], ["O", 0.9316, 0.3167, 0.6444], ["O", 0.8999, 0.6427, 0.2294], ["N", 0.3078, 0.1906, 0.6263], ["Ga", 0.8751, 0.3539, 0.1391], ["O", 0.6302, 0.5445, 0.7152], ["N", 0.011, 0.4375, 0.1315], ["Er", 0.4669, 0.092, 0.1044], ["O", 0.3845, 0.1655, 0.355], ["O", 0.8074, 0.1492, 0.5345], ["Er", 0.4463, 0.6128, 0.7573], ["O", 0.4459, 0.4293, 0.6381], ["O", 0.012, 0.9349, 0.8574], ["O", 0.2248, 0.9687, 0.3887], ["Ga", 0.2313, 0.8554, 0.8474], ["O", 0.0792, 0.1345, 0.7402], ["Ga", 0.8828, 0.7455, 0.3561], ["Ga", 0.5723, 0.6736, 0.0546], ["O", 0.6683, 0.7964, 0.0791], ["N", 0.0243, 0.5818, 0.6495]]}, "structure_after_r2scan": {"lattice_angstrom": [[11.687, 0.048, -0.033], [0.048, 11.605, 0.039], [-0.033, 0.039, 11.69]], "sites_fractional": [["Ga", 0.0352, 0.8947, 0.7051], ["Er", 0.717, 0.2654, 0.4071], ["Ga", 0.0851, 0.9241, 0.4445], ["Er", 0.4037, 0.3298, 0.281], ["Ga", 0.7429, 0.9091, 0.9873], ["O", 0.5266, 0.6137, 0.5007], ["O", 0.8974, 0.1935, 0.1264], ["O", 0.5838, 0.6405, 0.9074], ["O", 0.4505, 0.9548, 0.9799], ["Ga", 0.3666, 0.836, 0.0335], ["N", 0.6922, 0.0422, 0.0701], ["Ga", 0.3893, 0.3687, 0.0015], ["O", 0.6984, 0.4338, 0.5099], ["N", 0.4819, 0.2896, 0.1042], ["Ga", 0.1727, 0.7249, 0.3167], ["Er", 0.6442, 0.8989, 0.2319], ["O", 0.5282, 0.7686, 0.7056], ["Er", 0.7978, 0.5598, 0.6132], ["N", 0.6993, 0.3237, 0.7568], ["Ga", 0.3725, 0.9249, 0.3535], ["O", 0.7479, 0.7341, 0.6443], ["N", 0.0419, 0.7689, 0.4087], ["N", 0.0293, 0.6645, 0.9724], ["O", 0.4643, 0.4379, 0.8771], ["O", 0.4737, 0.9634, 0.2385], ["N", 0.8013, 0.6259, 0.4307], ["Ga", 0.6141, 0.3768, 0.1421], ["O", 0.352, 0.7536, 0.8796], ["Ga", 0.7984, 0.0078, 0.4464], ["N", 0.7387, 0.3426, 0.0402], ["O", 0.5705, 0.7416, 0.3147], ["O", 0.3011, 0.9719, 0.7716], ["Ga", 0.8599, 0.3162, 0.7897], ["O", 0.5337, 0.064, 0.7053], ["O", 0.6956, 0.9455, 0.5529], ["O", 0.5893, 0.2344, 0.5482], ["O", 0.0937, 0.1336, 0.9889], ["O", 0.0169, 0.487, 0.4002], ["Er", 0.1574, 0.459, 0.2795], ["Ga", 0.0605, 0.6124, 0.4916], ["O", 0.4203, 0.5313, 0.3101], ["Ga", 0.8779, 0.5175, 0.3353], ["Ga", 0.2256, 0.2849, 0.5247], ["Er", 0.453, 0.11, 0.5335], ["Ga", 0.6794, 0.7067, 0.7954], ["Ga", 0.6016, 0.3951, 0.633], ["Er", 0.6895, 0.1473, 0.6815], ["Er", 0.5772, 0.7859, 0.5265], ["Ga", 0.4309, 0.6806, 0.2549], ["O", 0.2438, 0.5406, 0.8291], ["O", 0.8027, 0.5883, 0.8343], ["O", 0.2731, 0.46, 0.0686], ["O", 0.8544, 0.1641, 0.8643], ["Er", 0.9878, 0.1457, 0.5687], ["O", 0.2095, 0.2959, 0.2076], ["N", 0.9876, 0.406, 0.849], ["Ga", 0.001, 0.0978, 0.8708], ["Er", 0.6221, 0.5478, 0.3599], ["O", 0.11, 0.2109, 0.4503], ["O", 0.1213, 0.9745, 0.5961], ["O", 0.2928, 0.0803, 0.1348], ["O", 0.8172, 0.3816, 0.2887], ["Er", 0.6542, 0.4575, 0.8873], ["Er", 0.4911, 0.9206, 0.8022], ["O", 0.8987, 0.9002, 0.0573], ["Er", 0.1986, 0.1329, 0.2977], ["Ga", 0.0029, 0.5978, 0.1195], ["N", 0.4159, 0.6969, 0.0967], ["O", 0.733, 0.0894, 0.3231], ["O", 0.2828, 0.3829, 0.4166], ["O", 0.5888, 0.3571, 0.3044], ["Ga", 0.1664, 0.0164, 0.0723], ["O", 0.3066, 0.6471, 0.6341], ["Ga", 0.2198, 0.078, 0.6883], ["O", 0.8073, 0.8799, 0.3259], ["Ga", 0.9492, 0.56, 0.8807], ["Er", 0.3214, 0.3514, 0.7569], ["N", 0.1917, 0.8667, 0.007], ["Ga", 0.1731, 0.6254, 0.7108], ["Ga", 0.7703, 0.8863, 0.6858], ["O", 0.9611, 0.0238, 0.4129], ["O", 0.1847, 0.3964, 0.636], ["Ga", 0.0404, 0.4213, 0.6907], ["O", 0.1295, 0.7769, 0.7541], ["Er", 0.2429, 0.6234, 0.0013], ["Er", 0.8971, 0.027, 0.2077], ["O", 0.1512, 0.638, 0.1852], ["Er", 0.1378, 0.314, 0.0325], ["N", 0.7051, 0.8715, 0.8336], ["Er", 0.3613, 0.5366, 0.4978], ["O", 0.0778, 0.0162, 0.2035], ["O", 0.4575, 0.9256, 0.4847], ["O", 0.2836, 0.2808, 0.9201], ["O", 0.9049, 0.9501, 0.6434], ["Ga", 0.7666, 0.1781, 0.0248], ["O", 0.319, 0.7795, 0.3113], ["O", 0.6194, 0.541, 0.1484], ["Ga", 0.0192, 0.8285, 0.9831], ["O", 0.2026, 0.6012, 0.4162], ["O", 0.931, 0.3178, 0.6396], ["O", 0.8995, 0.6438, 0.2267], ["N", 0.3102, 0.1918, 0.6285], ["Ga", 0.8755, 0.3542, 0.1384], ["O", 0.6263, 0.5461, 0.7134], ["N", 0.0131, 0.4366, 0.1317], ["Er", 0.4698, 0.0909, 0.1023], ["O", 0.3801, 0.1643, 0.3631], ["O", 0.8076, 0.1497, 0.5366], ["Er", 0.4423, 0.6093, 0.7623], ["O", 0.4436, 0.4282, 0.6384], ["O", 0.0114, 0.9365, 0.8572], ["O", 0.2253, 0.9707, 0.3904], ["Ga", 0.2315, 0.8554, 0.847], ["O", 0.0778, 0.1381, 0.7391], ["Ga", 0.8828, 0.7448, 0.355], ["Ga", 0.5754, 0.6701, 0.0618], ["O", 0.6679, 0.7972, 0.0818], ["N", 0.0235, 0.5832, 0.6466]]}, "run_times": ["r²SCAN and HSE06 on the channel's crystal in our DFT code (8 atoms): 8 s on 16 vCPUs (Intel Xeon).", "melt, quench and vibrations of the glass with PET-MAD, 6 runs (118 atoms): 2,318 to 2,436 s each on 4 vCPUs (AMD EPYC).", "r²SCAN relaxation of the glass in our DFT code, 6 runs (118 atoms): 229 to 570 s each on 16 vCPUs (AMD EPYC, Intel Xeon).", "levels of the glass in our DFT code, once with HSE06 and twice with dielectric-dependent PBE0, 6 runs (118 atoms): 442 to 750 s each on 16 vCPUs (AMD EPYC, Intel Xeon).", "melt and quench of the insulator on the channel with PET-MAD, 10 runs (285 atoms): 1,213 to 3,569 s each on 16 vCPUs (AMD EPYC).", "r²SCAN relaxation of the stack in our DFT code, 10 runs (381 atoms): 244 to 696 s each on 16 vCPUs (AMD EPYC, Intel Xeon)."]}